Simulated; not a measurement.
{"formula": "ZrRhAg2", "space_group": "I4/mmm", "property": "orbital make-up of the electronic states", "method": {"name": "r²SCAN, with Löwdin's projections of the states", "program": "our DFT code", "known_error": "In our tests on 61 crystals, our DFT code and VASP agreed within 0.05 eV on a centre and 1 point on a share nine times in ten, but another choice of orbitals often changes a share by 10 to 60% of itself, and typically moves a centre by 0.1 eV, or by 0.3 for an early metal's d and 0.7 for a metal's p."}, "notes": ["Our DFT code projects the states on free atoms' orbitals, made orthogonal by Löwdin's method, and our own script averages over energy, so counts and shares are approximate.", "A shell's centre is the mean energy of the middle 80% of its filled states, over all its element's atoms, and its marks are the means around their 10% and 90% points. Its count includes its share of the bonds, so a formally empty shell has one too.", "Energies are from the Fermi level, and states are counted down to −12 eV, or −17 for Zr 4d. A shell may have gaps between its marks, so its centre is a mean and needn't be a level. Weight in a distant band can pull a mark far out, and the centre too.", "Densities of states are of both spins, and are converged to about 5%, except beside narrow peaks and in dips. Those at the Fermi level are averaged over about 0.1 eV, so beside a steep edge they take in its tail.", "The rest of the states lies in shells that aren't named, such as most elements' outer s, or in no orbital, as between the atoms. Most metals' empty p shells aren't projected on, so their neighbours' counts and shares take in part of that weight."], "values": {"filled_shells": {"Zr 4d": {"electrons_per_atom": 3.0, "centre_eV": -3.07, "lower_mark_eV": -6.0, "upper_mark_eV": -0.8}, "Rh 4d": {"electrons_per_atom": 8.5, "centre_eV": -2.74, "lower_mark_eV": -4.7, "upper_mark_eV": -1.6}, "Ag 4d": {"electrons_per_atom": 9.7, "centre_eV": -5.55, "lower_mark_eV": -6.6, "upper_mark_eV": -3.9}}, "states_at_the_fermi_level_per_eV_per_atom": 0.26, "mean_states_per_eV_per_atom_in_ranges_from_the_fermi_level": {"−1.5 to 0 eV": 0.33, "−0.3 to 0 eV": 0.24, "0 to 0.3 eV": 0.31, "0 to 1.5 eV": 0.7}, "shares_at_the_fermi_level_percent": {"Zr 4d": 46, "Rh 4d": 15, "Ag 4d": 5, "the rest": 34}, "states_at_the_fermi_level_per_eV_per_atom_of_its_element": {"Zr 4d": 0.47, "Rh 4d": 0.15, "Ag 4d": 0.026}}, "structure": {"cell": {"a": 3.842, "c": 9.196}, "sites": [["Zr", "2a", 0, 0, 0], ["Rh", "2b", 0, 0, 0.5], ["Ag", "4d", 0, 0.5, 0.25]], "relaxed_in": "r²SCAN", "starting_structure": "a calculated one from the Alexandria database"}, "ground_state": {"method": "r²SCAN", "program": "our DFT code", "energy_above_hull_meV_per_atom": 84, "magnetic_order": "none"}, "notes_on_the_results": {"notes": ["Within 1.5 eV of the Fermi level the density of states, per eV and atom and averaged over about 0.1 eV, is highest (1.36) at +1.40 eV. Within 1.5 eV of the Fermi level it is lowest (0.22) at −0.45 eV."]}, "run_times": {"this_property": ["Our DFT code, r²SCAN single point with density of states (4 atoms, 10×10×10 k-mesh, 19×19×19 k-mesh for the density of states): 21 s on 4 vCPUs (AMD EPYC)."]}}